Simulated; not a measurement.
{"material": "amorphous SiO₂/largely crystalline HfO₂ with an oxide layer of 50% Ca and 50% Sm", "family": "dipole layers between amorphous silica and largely crystalline hafnia", "design": {"dopant": "Sm", "codopant": "Ca", "share": 50}, "added_cations_1e14_per_cm2": {"Ca": 3.63, "Sm": 3.63}, "method": "Learned potentials made this structure. NEP89 quenched the two films, and PET-MAD relaxed them, and then, with every mass set to 25 u, melted the middle of the stack at 5000 K, held it at 3200 K for 4.5 ps, cooled it to 1400 K in 9 ps and then to 100 K, and relaxed it. r²SCAN in our DFT code at 500 eV (PAW, Γ point, dipole correction) then relaxed it for up to 12 steps, towards 0.12 eV/Å. Atoms tagged 0 stayed where the potentials put them, and those tagged 2 moved as one body. The undoped stacks' and crystalline oxides' values were calculated beforehand in our DFT code, with the same PAW files. A threshold shift is the vacuum step of a blank, which is the same stack with a layer of HfO₂, less this stack's. The learned potential is poor for open 4f shells, so it melted Y in place of Sm, and only the DFT relaxation tells the two apart. There Sm is trivalent, with its 4f electrons held in the core, so their levels are left out of the gap.", "check_against_measurements": "This method missed its check: for six elements, differences between mean shifts were 0.32 V off, where 0.25 was allowed and predicting no change gives 0.44. That supports a large change's direction, and not its size. The other quantities are unchecked. No measured shift was compared for Ca. No measured shift was compared for Sm.", "limits": "There is no silicon channel, gate metal or fixed charge, and the layer was put at the interface by hand. The potentials have no explicit long-range electrostatics. PET-MAD's energies favour large dipoles more than r²SCAN's do, so it probably exaggerates differences between layers. The slab's free faces can set its gap. The melt's height is fixed by an assumed volume for each oxide, which the added thickness mostly repeats.", "note": "This is one small glass. Its step scatters from glass to glass by 0.6 to 1.2 V, depending on the layer, so only the mean of many is a prediction. A state's shares are as our DFT code divides it among the atoms, and another division would give other shares.", "caution": "Some of these results are doubtful; see the notes after them.", "zero_of_the_shifts": "The blank only adds HfO₂ to HfO₂, which should shift nothing, yet its vacuum step lies 0.26 ± 0.05 V from that of the stack with no layer, for an unknown cause. So the zero of these shifts is unsure by about that much, and those from the blank were mostly more negative than the measured ones.", "threshold_shift_of_all_cells_V": {"mean": -0.645, "standard_error": 0.078, "cells": 128, "mean_from_the_stack_with_no_layer": -0.38}, "r2SCAN": {"vacuum_step_hafnia_less_silica_eV": -1.176, "slab_gap_eV": 3.996, "highest_filled_state_shares": {"Si": 0.02, "O": 0.92, "Hf": 0.01, "Ca": 0.02, "Sm": 0.04}, "lowest_empty_state_shares": {"Si": 0.0, "O": 0.39, "Hf": 0.61, "Ca": 0.0, "Sm": 0.0}, "threshold_shift_V": -0.665, "largest_force_left_eV_per_angstrom": 0.197, "dopants": {"Ca": {"effective_coordination_number": 4.63, "oxygen_bond_angstrom": 2.314, "share_of_its_oxygens_on_Si": 0.38, "share_of_its_oxygens_on_Hf": 0.62}, "Sm": {"effective_coordination_number": 5.43, "oxygen_bond_angstrom": 2.302, "share_of_its_oxygens_on_Si": 0.33, "share_of_its_oxygens_on_Hf": 0.61}}, "Si_O_Si_bridges": 44, "oxygens_on_one_Si": 8, "O_O_bonds": 0}, "structure_from_the_learned_potentials": {"cell_angstrom": [10.5, 10.5, 29.0], "elements": "Si O O O O Si Si O O O Si O Si O O Si Si O Si Si O O O O O O O Si O O Si O O O O O O O Si O Si Si O O Si O Si O O O O Si O O O O Si O O O Si O O Si O O Si O O Si Si Si O O O O Hf O O Hf Hf O O O O O Hf O O O O O Hf O O O Hf O O O O O O Hf O O Hf Hf Hf O O O O O Hf O O Hf Hf Hf O O Hf O O Hf O O O O Hf Hf O O Hf O Hf O Hf Hf O Hf Hf O Ca O Ca O O O Sm O O Sm O Sm Ca O Sm O Ca O", "tags": "111110100100100011010101010011010011110010011010100100100001111001011011112111211211121112121122212211112122121221111112222221212122112222122222111111111111111111", "positions_angstrom": [[8.817, 4.8, 11.625], [5.305, 7.999, 14.35], [1.52, 8.113, 11.093], [10.474, 1.81, 13.438], [1.131, 3.842, 14.73], [1.683, 9.349, 5.907], [9.09, 7.015, 9.585], [3.358, 4.165, 8.503], [4.925, 0.256, 5.665], [8.378, 8.41, 10.075], [9.61, 0.079, 6.092], [5.833, 0.377, 8.132], [4.852, 2.685, 10.727], [0.012, 7.313, 8.784], [5.95, 8.423, 5.336], [5.747, 9.278, 8.402], [7.709, 2.709, 9.828], [4.159, 4.026, 11.401], [7.364, 8.308, 6.18], [6.96, 1.198, 12.216], [2.105, 6.207, 7.751], [9.231, 7.629, 14.865], [8.967, 1.576, 5.914], [1.763, 10.375, 12.52], [4.511, 8.769, 7.456], [5.858, 9.019, 10.001], [7.072, 8.589, 7.763], [4.584, 9.181, 5.862], [1.874, 3.202, 12.33], [3.976, 8.06, 12.103], [1.116, 0.447, 8.212], [6.119, 3.133, 9.804], [8.209, 4.13, 6.604], [3.106, 8.949, 5.184], [10.106, 9.95, 14.213], [10.033, 4.268, 12.561], [7.87, 1.547, 10.927], [7.086, 10.045, 12.197], [8.014, 2.541, 6.836], [8.266, 6.064, 8.504], [0.2, 0.292, 12.983], [0.682, 6.831, 7.379], [0.907, 7.991, 6.301], [10.117, 10.157, 11.586], [7.098, 8.741, 11.071], [1.533, 2.036, 8.197], [0.589, 3.335, 13.339], [8.243, 2.182, 8.408], [1.729, 4.778, 10.211], [2.145, 10.183, 7.219], [6.48, 2.259, 6.428], [1.122, 9.672, 11.096], [10.131, 0.107, 7.649], [10.202, 5.732, 6.723], [7.425, 1.849, 13.608], [7.892, 6.78, 6.01], [8.597, 5.654, 6.954], [3.987, 2.076, 7.237], [8.492, 9.428, 5.772], [9.304, 6.208, 10.973], [2.562, 4.426, 11.578], [3.464, 6.623, 9.933], [8.668, 3.899, 10.283], [5.31, 1.259, 6.869], [0.48, 10.253, 5.213], [3.663, 1.999, 9.85], [3.064, 2.584, 8.436], [1.405, 10.374, 9.695], [7.038, 7.605, 12.169], [2.675, 5.5, 9.07], [2.885, 7.237, 11.36], [0.062, 8.553, 15.01], [3.645, 8.951, 16.217], [9.056, 4.457, 15.22], [1.945, 9.144, 22.002], [9.111, 7.812, 17.945], [7.406, 3.848, 14.506], [9.156, 2.573, 17.99], [8.943, 9.144, 22.0], [3.611, 9.42, 18.049], [1.757, 6.452, 19.635], [3.695, 8.817, 23.815], [2.107, 8.105, 18.621], [3.471, 5.428, 15.915], [5.553, 10.276, 18.162], [1.94, 1.171, 21.8], [0.244, 9.108, 18.458], [0.159, 5.15, 20.166], [3.616, 5.497, 20.005], [5.444, 3.892, 22.001], [7.31, 2.425, 19.805], [8.945, 3.896, 22.004], [5.562, 6.415, 19.637], [7.128, 7.731, 19.523], [3.694, 1.125, 23.755], [0.193, 6.377, 23.765], [3.696, 10.256, 22.284], [7.056, 2.985, 16.343], [7.194, 6.376, 23.76], [1.945, 3.895, 21.999], [0.076, 7.666, 19.967], [7.29, 10.44, 20.139], [3.688, 0.317, 20.059], [5.625, 1.134, 19.673], [0.197, 3.566, 23.814], [4.635, 7.709, 18.45], [5.444, 7.671, 23.391], [0.193, 10.258, 22.285], [7.071, 3.672, 18.22], [7.193, 3.566, 23.816], [6.478, 5.523, 14.984], [0.193, 8.819, 23.814], [8.942, 1.172, 21.804], [1.841, 0.085, 18.126], [0.127, 3.845, 18.595], [5.825, 5.315, 17.927], [0.107, 2.473, 20.098], [8.969, 1.272, 19.69], [8.824, 6.607, 19.653], [8.943, 7.672, 23.391], [8.945, 6.423, 21.806], [3.695, 6.375, 23.763], [5.443, 2.42, 23.39], [5.442, 1.171, 21.804], [0.194, 1.125, 23.757], [1.812, 1.311, 19.675], [7.192, 8.817, 23.815], [0.399, 9.092, 16.46], [5.442, 6.419, 21.807], [8.826, 5.112, 18.184], [8.944, 2.42, 23.39], [1.943, 7.673, 23.394], [6.908, 7.804, 16.551], [7.198, 5.196, 20.188], [0.194, 5.01, 22.291], [5.445, 9.142, 21.998], [3.695, 5.009, 22.289], [7.195, 1.124, 23.761], [7.374, 9.254, 17.848], [7.194, 5.007, 22.289], [1.943, 6.423, 21.81], [1.944, 2.42, 23.386], [7.195, 10.258, 22.287], [3.694, 3.566, 23.814], [5.507, 6.269, 12.864], [5.412, 1.675, 11.87], [3.676, 4.166, 17.798], [1.942, 2.889, 18.437], [5.191, 2.714, 18.561], [2.614, 5.881, 12.331], [8.352, 6.238, 16.314], [7.526, 10.175, 16.018], [1.299, 5.46, 17.835], [4.941, 6.969, 16.237], [9.072, 10.438, 18.148], [7.249, 8.794, 14.363], [8.89, 1.322, 16.063], [7.462, 4.695, 12.51], [1.514, 5.76, 15.536], [0.226, 10.444, 20.148], [3.328, 9.05, 13.999], [1.353, 7.768, 14.438]]}, "structure_after_r2SCAN": {"cell_angstrom": [10.5, 10.5, 29.0], "elements": "Si O O O O Si Si O O O Si O Si O O Si Si O Si Si O O O O O O O Si O O Si O O O O O O O Si O Si Si O O Si O Si O O O O Si O O O O Si O O O Si O O Si O O Si O O Si Si Si O O O O Hf O O Hf Hf O O O O O Hf O O O O O Hf O O O Hf O O O O O O Hf O O Hf Hf Hf O O O O O Hf O O Hf Hf Hf O O Hf O O Hf O O O O Hf Hf O O Hf O Hf O Hf Hf O Hf Hf O Ca O Ca O O O Sm O O Sm O Sm Ca O Sm O Ca O", "tags": "111110100100100011010101010011010011110010011010100100100001111001011011112111211211121112121122212211112122121221111112222221212122112222122222111111111111111111", "positions_angstrom": [[8.863, 4.748, 11.615], [4.929, 7.63, 14.26], [1.531, 8.006, 10.952], [10.428, 1.638, 13.109], [0.952, 3.398, 14.766], [1.683, 9.349, 5.907], [9.094, 6.989, 9.596], [3.358, 4.165, 8.503], [4.925, 0.256, 5.665], [8.343, 8.355, 10.087], [9.61, 0.079, 6.092], [5.833, 0.377, 8.132], [4.88, 2.658, 10.716], [0.012, 7.313, 8.784], [5.95, 8.423, 5.336], [5.747, 9.278, 8.402], [7.738, 2.687, 9.838], [4.211, 4.01, 11.394], [7.364, 8.308, 6.18], [6.983, 1.143, 12.199], [2.105, 6.207, 7.751], [8.844, 7.761, 14.501], [8.967, 1.576, 5.914], [1.778, 10.251, 12.474], [4.511, 8.769, 7.456], [5.825, 9.009, 9.981], [7.072, 8.589, 7.763], [4.584, 9.181, 5.862], [1.947, 3.247, 12.376], [3.95, 8.266, 11.943], [1.116, 0.447, 8.212], [6.152, 3.112, 9.805], [8.209, 4.13, 6.604], [3.106, 8.949, 5.184], [10.412, 9.911, 14.501], [10.075, 4.201, 12.555], [7.915, 1.527, 10.94], [7.048, 9.996, 12.143], [8.014, 2.541, 6.836], [8.266, 6.064, 8.504], [0.24, 0.082, 13.049], [0.682, 6.831, 7.379], [0.907, 7.991, 6.301], [10.084, 9.785, 11.768], [7.038, 8.683, 11.045], [1.533, 2.036, 8.197], [0.572, 3.136, 13.265], [8.243, 2.182, 8.408], [1.757, 4.811, 10.249], [2.145, 10.183, 7.219], [6.48, 2.259, 6.428], [1.08, 9.541, 11.086], [10.131, 0.107, 7.649], [10.202, 5.732, 6.723], [7.437, 1.716, 13.635], [7.892, 6.78, 6.01], [8.597, 5.654, 6.954], [3.987, 2.076, 7.237], [8.492, 9.428, 5.772], [9.318, 6.176, 10.984], [2.624, 4.458, 11.597], [3.559, 6.598, 9.867], [8.725, 3.866, 10.26], [5.31, 1.259, 6.869], [0.48, 10.253, 5.213], [3.678, 1.993, 9.844], [3.064, 2.584, 8.436], [1.26, 10.375, 9.727], [6.841, 7.532, 12.102], [2.675, 5.5, 9.07], [2.976, 7.286, 11.251], [-0.159, 8.26, 14.871], [3.202, 8.564, 16.187], [9.043, 4.458, 15.22], [1.507, 8.742, 21.974], [8.56, 7.658, 18.124], [7.416, 3.774, 14.483], [8.734, 2.307, 18.009], [8.506, 8.742, 21.972], [3.189, 9.047, 18.019], [1.359, 6.076, 19.647], [3.257, 8.415, 23.786], [1.72, 7.797, 18.759], [3.071, 5.033, 15.909], [5.075, 9.956, 18.14], [1.503, 0.769, 21.772], [-0.16, 8.691, 18.448], [-0.241, 4.77, 20.171], [3.189, 5.087, 20.008], [5.006, 3.49, 21.972], [6.898, 2.074, 19.759], [8.507, 3.494, 21.975], [5.11, 6.038, 19.618], [6.626, 7.358, 19.598], [3.256, 0.723, 23.726], [-0.245, 5.975, 23.737], [3.258, 9.854, 22.256], [6.892, 2.894, 16.243], [6.757, 5.974, 23.732], [1.508, 3.493, 21.97], [-0.347, 7.269, 19.932], [6.884, 10.084, 20.02], [3.241, -0.02, 19.995], [5.197, 0.822, 19.62], [-0.241, 3.164, 23.785], [4.196, 7.348, 18.445], [5.006, 7.269, 23.362], [-0.245, 9.856, 22.256], [6.718, 3.407, 18.196], [6.755, 3.164, 23.787], [6.386, 5.374, 14.908], [-0.244, 8.417, 23.785], [8.504, 0.77, 21.775], [1.354, -0.32, 18.013], [-0.26, 3.51, 18.605], [5.396, 4.971, 17.904], [-0.302, 2.095, 20.084], [8.565, 0.932, 19.65], [8.336, 6.283, 19.684], [8.506, 7.27, 23.363], [8.508, 6.021, 21.778], [3.258, 5.973, 23.734], [5.006, 2.018, 23.362], [5.004, 0.769, 21.776], [-0.244, 0.723, 23.728], [1.367, 0.89, 19.618], [6.754, 8.415, 23.786], [-0.024, 7.896, 16.452], [5.004, 6.017, 21.778], [8.45, 4.885, 18.157], [8.506, 2.018, 23.361], [1.505, 7.271, 23.366], [6.566, 7.665, 16.5], [6.766, 4.791, 20.143], [-0.243, 4.608, 22.263], [5.007, 8.74, 21.97], [3.257, 4.607, 22.261], [6.757, 0.722, 23.733], [6.962, 9.072, 17.864], [6.757, 4.605, 22.26], [1.505, 6.021, 21.781], [1.506, 2.018, 23.358], [6.758, 9.856, 22.259], [3.256, 3.164, 23.786], [5.449, 6.03, 12.745], [5.451, 1.662, 11.864], [3.25, 3.763, 17.746], [1.521, 2.485, 18.418], [4.847, 2.357, 18.43], [2.809, 5.936, 12.283], [8.269, 6.293, 16.269], [7.019, 10.102, 16.098], [0.944, 5.094, 17.872], [4.618, 6.573, 16.201], [8.78, 10.173, 18.031], [6.782, 8.74, 14.307], [8.492, 1.13, 16.066], [7.5, 4.593, 12.482], [1.071, 5.476, 15.524], [-0.208, 10.039, 20.118], [3.028, 8.739, 13.96], [1.056, 7.487, 14.169]]}, "notes_on_the_results": {"known_limit": "Where our DFT code holds a lanthanide's 4f shell in the core, it uses pslibrary's PAW files with an added f projector. That projector was set by agreement with VASP, so a repeat in VASP isn't wholly independent. "}, "run_times": ["melt and quench of 2 cells with the learned potential PET-MAD, 64 runs (162 atoms): 2,143 to 5,808 s each on 4 vCPUs (AMD EPYC, Intel Xeon).", "r²SCAN relaxation in our DFT code, 128 runs (162 atoms): 126 to 911 s each on 16 vCPUs (AMD EPYC, Intel Xeon).", "HSE06 single point in our DFT code, 4 runs (162 atoms): 661 to 1,191 s each on 16 vCPUs (AMD EPYC, Intel Xeon)."]}